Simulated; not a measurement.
{"formula": "V3CrMn2", "space_group": "P4/mmm", "property": "magnetocrystalline anisotropy and orbital moments", "method": {"name": "r²SCAN with spin–orbit coupling, in the projected form, by second variation, summed by tetrahedra", "program": "dft", "known_error": "On 20 ferromagnetic metals in our tests, given their measured structures and orders, it had the measured easy direction for 16 and the anisotropy constant within a factor of two for 10, but another order can reverse its sign. r²SCAN has no unique form for spins that can tilt. On 60 random magnets with small cells, in the DFT code but with smearing, older PAW data and coarser k-meshes, the spin–orbit part in its multicollinear form, which we trust less, differed from the projected form's by a median of 21%, and had the other sign for 6. In the projected form, second variation came within 10% of self-consistent runs for 56 of the 58 of those that had both."}, "notes": ["In the calculated order, spins are opposed in all of the Cr–V2 pairs at 2.55 Å and in all of the Mn–V1 pairs at 2.55 Å. An element's sites are numbered as they come in the structure. The real crystal's pattern can be another.", "The anisotropy is for 0 K, and includes the dipolar energy. We haven't tested the orbital moments against measurements.", "The remaining notes are on the crystal's structure and ground state.", "r²SCAN puts the magnetic metals Cr, Fe and Co too low in energy beside many of their compounds, so one that has been made can seem unstable, most of all where that element is among its competing phases.", "r²SCAN can give a metal moments that are too large, or that the real one lacks, and can choose the wrong order.", "r²SCAN's large moments on V made several metals' volumes over 5% too large in our tests."], "caution": "Some of these results are doubtful; see the notes after them.", "structure": {"cell": {"a": 2.952, "c": 8.826}, "sites": [["V", "1a", 0, 0, 0], ["V", "2g", 0, 0, 0.3344], ["Cr", "1d", 0.5, 0.5, 0.5], ["Mn", "2h", 0.5, 0.5, 0.1663]], "relaxed_in": "r²SCAN", "starting_structure": "a calculated one from the Alexandria database"}, "values": {"anisotropy_constant_MJ_per_m3": 0.064, "anisotropy_energy_meV_per_magnetic_atom": 0.0051, "easy_axis": "c", "direction_is_clear_of_the_k_point_error": true, "spin_magnetisation_T": 0.12, "orbital_moments_μB": {"spins along c": {"V1": -0.024, "V2": -0.024, "Cr": -0.005, "Mn": 0.011}, "spins along a": {"V1": -0.024, "V2": -0.023, "Cr": -0.006, "Mn": 0.011}}}, "ground_state": {"method": "r²SCAN", "program": "dft", "energy_above_hull_meV_per_atom": 3, "magnetic_order": "ferrimagnetic"}, "notes_on_the_results": {"notes": ["Spin–orbit coupling is added to the collinear state by second variation. In r²SCAN the spin moments within atomic spheres are V1 −1.80, V2 −1.52, Cr 1.79, Mn 2.37 μB. The magnetic atoms are taken to be those of V1, V2, Cr and Mn.", "The easy axis is c. Spins at right angles to it, along a, cost 0.0051 meV per magnetic atom more, so K = 0.064 MJ/m³, to within about 0.025 from the k-points and how they are summed.", "In meV per magnetic atom, the energy along a less that along c is made of +0.0005 from spin–orbit coupling in second variation with smearing, +0.0041 from removing the smearing and +0.0006 from the dipolar fields between the atoms (without a sample's shape). Half the change in each element's spin–orbit energy is V +0.0030, Cr −0.0004, Mn −0.0020. That splits what two elements cause together equally between them, and would add up to the first part if second order were exact. The shares leave out what removing the smearing adds, so they are at best a rough guide to which element causes the anisotropy.", "Orbital moments are means over a site's atoms, projected on orthogonalised (Löwdin) atomic orbitals, in second variation, and positive where parallel to the atom's spin.", "The anisotropy field 2|K|/M would be 1.33 T and the hardness 2.34, but no field, magnetic hardness or energy product is given as a value where μ₀M is under 0.2 T.", "The elements' parts nearly cancel, so second variation may be far off a self-consistent result.", "The dipolar part is summed over the spin density of the run without spin–orbit coupling. It leaves out each atom's field on itself, taking an atom to be all the points that lie nearest to it. With touching spheres as the atoms, it would be +0.0007 meV per magnetic atom, in place of +0.0006.", "In its projected form, r²SCAN sees the spin density only along the direction that is being tested, so a tilt of the spins away from that direction has no exchange field.", "The finest k-mesh has 3,888 points. The directions' energies are summed on it by tetrahedra, which have no smearing but converge more slowly with the k-mesh. The density, the spin and orbital moments and the elements' shares have a Gaussian smearing of 0.1 eV. The PAW data and the cutoff, of 528 eV, are the defaults of the DFT code."]}, "run_times": {"this_property": ["r²SCAN single point (6 atoms, 486 k-points, spin-polarised): 10 s on 4 vCPUs (Intel Xeon).", "NumPy and SciPy, dipolar sum over the spin density: 2 s on 4 vCPUs (Intel Xeon).", "r²SCAN single point with force-theorem magnetic anisotropy, continued from the converged state (6 atoms, 486 k-points, 3,888-point k-mesh for the non-self-consistent bands, spin-polarised): 87 s on 4 vCPUs (Intel Xeon).", "Together these used 6.6 vCPU-minutes."]}}